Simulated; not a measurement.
{"formula": "Au8Sn3", "space_group": "C2/m", "property": "optical response and colour of a metal", "method": {"name": "r²SCAN", "program": "dft", "known_error": "In our tests on 21 metals, its reflectance near 633 nm missed the measured one by 4 percentage points in the median, but by 19 to 28 in copper, TiN and AuAl₂, and in an earlier test by 38 in VN."}, "notes": ["The spectrum is that of independent particles, without local fields or spin–orbit coupling. The free electrons' damping isn't calculated, but taken as 0.1 eV. The transitions between bands are smeared by 0.1 eV, and their lifetimes, which would smooth peaks and dips, are left out.", "A reflectance is a flat surface's at normal incidence, and the colour is that of its mirror reflection in daylight. They and ε are means over polarisations. The film is free-standing and has that mean ε, and the sunlight is AM1.5G. The sphere is far smaller than the wavelength, and a value for a range is a mean over photon energy.", "r²SCAN puts the filled d bands of Au too high, so any transitions from them begin too low, in a true metal by some tenths of an eV.", "The lowest plasmon is taken as the first energy at which ε₁ rises through zero with an ε₂ under 2, or under 5 if that zero is sharp. The strongest peak of energy loss can lie far higher. Over 8 eV ε₁ often grazes zero, so the plasmon can be many eV wide, and another zero could have counted. Its energy hasn't been tested against measurement."], "structure": {"cell": {"a": 8.466, "b": 5.088, "c": 10.463, "beta": 98.84}, "sites": [["Au", "4i", 0.0873, 0, 0.7286], ["Au", "4i", 0.1789, 0, 0.4623], ["Au", "4i", 0.2624, 0, 0.2031], ["Au", "4i", 0.3396, 0, 0.9395], ["Sn", "2a", 0, 0, 0], ["Sn", "4i", 0.4154, 0, 0.6778]], "relaxed_in": "r²SCAN", "starting_structure": "a calculated one from the Alexandria database"}, "values": {"unscreened_plasma_energy_of_free_electrons_eV": 5.51, "least_unscreened_plasma_energy_over_polarisations_eV": 4.54, "polarisation_of_plasmon_and_onset": "in the direction in which the crystal conducts best", "lowest_plasmon_eV": 10.13, "interband_onset_eV": null, "reflectance_percent": {"450 nm": 64, "550 nm": 69, "633 nm": 71, "650 nm": 71}, "permittivity_at_633_nm": {"ε1": -15, "ε2": 20}, "interband_ε2": {"0.5 eV": 106, "0.75 eV": 74, "1 eV": 50, "1.25 eV": 38, "1.5 eV": 30, "2 eV": 19, "3 eV": 10, "5 eV": 5.0}, "plasmonic_quality_−ε1/ε2_at_633_nm": 0.74, "colour_CIELAB": {"L*": 86, "a*": 1, "b*": 3, "C*": 3}, "sunlight_absorbed_by_an_opaque_piece_percent": 27, "daylight_through_a_10_nm_film_percent": 22, "width_of_hyperbolic_range_eV": 0.0, "absorption_of_a_small_sphere_in_water_um2_per_um3": {"400 to 700 nm": 15, "700 to 1350 nm": 3.2}, "mean_interband_ε2_from_800_to_2500_nm": 55}, "ground_state": {"method": "r²SCAN", "program": "dft", "energy_above_hull_meV_per_atom": 53, "magnetic_order": "none"}, "notes_on_the_results": {"notes": ["The free electrons' plasma energy is 5.51 eV (6.7 along b, 5.0 along a and 4.5 perpendicular to the ab plane). The plasmon is given for light polarised in the direction in which the crystal conducts best. With the transitions between bands, the lowest plasmon lies at 10.13 eV, where that polarisation's ε₁ rises through zero and ε₂, with the free electrons' part, is 2.0.", "For light polarised in the direction in which the crystal conducts best, the ε₂ of the transitions between bands is already over 1 at 0.3 eV, the lowest energy that is looked at, so no onset is given. A clear window, in which it stays under 1 just above the plasmon, is looked for only where the plasmon lies under 5 eV.", "At 633 nm, by axis, ε is −21 + 16i along b, −19 + 22i at 42° from a and −5.1 + 21i at 33° from c. Depending on the polarisation, the reflectance runs from 60 to 78%, a contrast of 18 points.", "The absorption of a small sphere of it in water has no strong, clear peak between 0.5 and 5 eV, but rises to 99 μm² per μm³ by 5 eV. The sphere's plasmon needs ε₁ near −3.5 and a small ε₂.", "The remaining notes are on the crystal's structure and ground state.", "The crystal's relaxation began in space group P-1 with 11 atoms in the primitive cell, and ended within 0.03 Å of the higher symmetry of space group C2/m."]}, "run_times": {"this_property": ["r²SCAN single point with independent-particle optics (11 atoms, 288 k-points, 144-point k-mesh for the optics, 163 bands, k·p interpolation between the k-points): 1.9 min on 16 vCPUs (Intel Xeon)."]}}